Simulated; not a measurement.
{"formula": "La3Fe2Si7", "space_group": "Cmmm", "property": "magnetic moments under pressure", "method": {"name": "r²SCAN, from cells of slightly less and more volume with the shape and atoms relaxed, at 0 K", "program": "dft", "known_error": "In our tests of r²SCAN on three strongly magnetic metals, the net moment's fall with pressure was within 12% of the measured one in two of them, but three times too small in YFe₂, and in 29 crystals whose d ln m/d ln V was 1 or more, another meta-GGA found no magnetic order in half, and typically differed by a factor of two in the rest."}, "notes": ["The remaining notes are on the crystal's structure and ground state.", "r²SCAN puts the magnetic metals Cr, Fe and Co too low in energy beside many of their compounds, so one that has been made can seem unstable, most of all where that element is among its competing phases.", "r²SCAN can give a metal moments that are too large, or that the real one lacks, and can choose the wrong order."], "structure": {"cell": {"a": 4.171, "b": 25.448, "c": 4.283}, "sites": [["La", "2a", 0, 0, 0], ["La", "4j", 0, 0.3158, 0.5], ["Fe", "4i", 0, 0.1263, 0], ["Si", "2c", 0.5, 0, 0.5], ["Si", "4i", 0, 0.2205, 0], ["Si", "4i", 0, 0.4103, 0], ["Si", "4j", 0, 0.0894, 0.5]], "relaxed_in": "r²SCAN", "starting_structure": "a guess, made by putting other elements into a structure that a learned potential had relaxed, and scaling its cell"}, "values": {"log_moment_slope_with_log_volume": 2.9, "hydrostatic_bulk_modulus_GPa": 91.7}, "ground_state": {"method": "r²SCAN", "program": "dft", "energy_above_hull_meV_per_atom": 156, "magnetic_order": "antiferromagnetic"}, "notes_on_the_results": {"notes": ["With 2% less and more volume (steps of 0.02 in ln V), and the shape and atoms relaxed, in the same magnetic order, the pressure changes by +1.92 and −1.75 GPa, which is a bulk modulus of 91.7 GPa. Each 1% of volume changes a by 0.33%, b by 0.34% and c by 0.34%.", "The integral of the spin density's size, which is 0.36 μB per atom, changes by −5.75% when squeezed and by +5.87% when stretched, so d ln m/d ln V is 2.90."]}, "run_times": {"this_property": ["r²SCAN relaxation in a fixed cell, 7 runs (24 atoms, 189 k-points, spin-polarised): from 78 s (1 step) to 4.7 min (3 steps) on 16 vCPUs (Intel Xeon), summing to 17 min."]}}